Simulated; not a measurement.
{"formula": "La5YIn3", "space_group": "P6_3/mcm", "property": "orbital make-up of the electronic states", "method": {"name": "r²SCAN, with Löwdin's projections of the states", "program": "our DFT code", "known_error": "In our tests on 61 crystals, our DFT code and VASP agreed within 0.05 eV on a centre and 1 point on a share nine times in ten, but another choice of orbitals often changes a share by 10 to 60% of itself, and typically moves a centre by 0.1 eV, or by 0.3 for an early metal's d and 0.7 for a metal's p."}, "notes": ["Our DFT code projects the states on free atoms' orbitals, made orthogonal by Löwdin's method, and our own script averages over energy, so counts and shares are approximate.", "A shell's centre is the mean energy of the middle 80% of its filled states, over all its element's atoms, and its marks are the means around their 10% and 90% points. Its count includes its share of the bonds, so a formally empty shell has one too.", "Energies are from the Fermi level, and states are counted down to −12 eV, or −17 for La 5d, Y 4d, In 5s and In 5p. A shell may have gaps between its marks, so its centre is a mean and needn't be a level. Weight in a distant band can pull a mark far out, and the centre too.", "Densities of states are of both spins, and are converged to about 5%, except beside narrow peaks and in dips. Those at the Fermi level are averaged over about 0.1 eV, so beside a steep edge they take in its tail.", "The rest of the states lies in shells that aren't named, such as most elements' outer s, or in no orbital, as between the atoms. Most metals' empty p shells aren't projected on, so their neighbours' counts and shares take in part of that weight.", "The d shells of La and Y are wide enough to take in part of the neighbours' states, so their weight in the filled states and at the Fermi level can be too high.", "The f shell of La is empty in the free atom, so its count is mixed in from other states, and its weight in the filled states and at the Fermi level depends much on the projection.", "These states are calculated without spin–orbit coupling, which would split In 5p.", "The remaining notes are on the crystal's structure and ground state.", "r²SCAN can give a metal moments that are too large, or that the real one lacks, and can choose the wrong order."], "structure": {"cell": {"a": 9.725, "c": 7.094}, "sites": [["La", "4d", "1/3", "2/3", 0], ["La", "6g", 0.3414, 0, 0.25], ["Y", "2b", 0, 0, 0], ["In", "6g", 0.6808, 0, 0.25]], "relaxed_in": "r²SCAN", "starting_structure": "a calculated one from the Alexandria database"}, "values": {"filled_shells": {"La 5d": {"electrons_per_atom": 2.2, "centre_eV": -1.29, "lower_mark_eV": -4.1, "upper_mark_eV": -0.2}, "La 4f": {"electrons_per_atom": 0.1, "centre_eV": -0.83, "lower_mark_eV": -2.5, "upper_mark_eV": -0.1}, "Y 4d": {"electrons_per_atom": 1.7, "centre_eV": -1.48, "lower_mark_eV": -4.3, "upper_mark_eV": -0.4}, "In 5s": {"electrons_per_atom": 1.2, "centre_eV": -5.3, "lower_mark_eV": -5.8, "upper_mark_eV": -4.4}, "In 5p": {"electrons_per_atom": 2.2, "centre_eV": -1.34, "lower_mark_eV": -2.4, "upper_mark_eV": -0.5}}, "states_at_the_fermi_level_per_eV_per_atom": 1.02, "mean_states_per_eV_per_atom_in_ranges_from_the_fermi_level": {"−1.5 to 0 eV": 1.03, "−0.3 to 0 eV": 0.89, "0 to 0.3 eV": 1.2, "0 to 1.5 eV": 1.23}, "shares_at_the_fermi_level_percent": {"La 5d": 62, "Y 4d": 13, "In 5p": 12, "La 4f": 7, "In 5s": 1, "the rest": 5}, "states_at_the_fermi_level_per_eV_per_atom_of_its_element": {"La 5d": 1.14, "La 4f": 0.12, "Y 4d": 1.16, "In 5s": 0.025, "In 5p": 0.38}}, "ground_state": {"method": "r²SCAN", "program": "our DFT code", "energy_above_hull_meV_per_atom": 18, "magnetic_order": "ferromagnetic"}, "notes_on_the_results": {"notes": ["Within 1.5 eV of the Fermi level the density of states, per eV and atom and averaged over about 0.1 eV, is highest (1.89) at the upper end of that range. Within 1.5 eV of the Fermi level it is lowest (0.68) at −0.45 eV."]}, "run_times": {"this_property": ["Our DFT code, r²SCAN single point with density of states (18 atoms, 5×5×5 k-mesh, 640-point k-mesh for the density of states, spin-polarised): 1.9 min on 16 vCPUs (AMD EPYC)."]}}